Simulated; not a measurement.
{"step": "N2O* → NO* + N*", "face": "W(110)", "about": "Part of a network of reactions for the thermal atomic layer deposition of W on itself. The slab was cut from the crystal at rev-vdW-DF2's lattice (a = 3.172 Å), and is 6.7 Å thick, with its lowest 50% of atoms held. In rev-vdW-DF2's tests of this slab with Cl, CO and an adatom, a finer k-mesh than the energies' moved an energy of adsorption by up to 0.04 eV (2.1%), a wider cell (where the site was the same) by 0.010 eV (0.5%), and more held layers by 0.02 eV (0.8%), where the percentages are of those energies' mean size.", "method": "Plane-wave PAW DFT in our DFT code. rev-vdW-DF2 made the structures and vibrations, from starts that learned potentials proposed, and r²SCAN+rVV10, optB88-vdW and RPBE are single points on those structures. optB88-vdW is close kin to rev-vdW-DF2, so their agreement shows little, and RPBE has no dispersion, so it binds large fragments too weakly. A star marks what is adsorbed. Each fragment is alone in its cell on a clean face, where a film that grows is crowded and rough. Energies are electronic, with no zero-point energy unless they say so. The slab is W64, with its lowest 32 atoms held, in a cell of 1.14 nm² by 22.5 Å, with a dipole correction. Its k-mesh is 3×3 for structures and 3×3 for energies, which are extrapolated from a Gaussian smearing of 0.2 eV. Each energy had a search for lower electronic states. rev-vdW-DF2's also tested for a magnet, and the other methods have spin only where it found one. Wavenumbers are with the slab held still, so by the reduced mass the stretch of a bond to one of its atoms is too low, by up to about half where that atom is much the lighter. Reactants and products are each at their lowest found, and apart, from runs that aren't among those timed here. For a metal complex that any cycle doses, a whole silane, H2, O2, O3 and N2O, that is only among the forms in which it lands from the gas. Free molecules and solids were relaxed in rev-vdW-DF2 too, in cells and meshes of their own, and each method has one cutoff for them and the slab. Atoms count as bonded within 1.22 times the sum of their covalent radii plus 0.1 Å, and hollows of different stacking aren't told apart.", "search": "The learned potential PET-MAD began 18 scans and 40 guesses with the bonds half made, and refined the lowest, which it also tried at 24 other places. Another learned potential climbed from 32 copies of the lowest tops. DFT tried 2 of the lowest paths, and a lower one may exist. Moves between sites and conformers are taken to be faster than the step. One calculator jumped between all these structures, which is the likely cause of any warning on its trajectory's energy.", "known_errors": ["Against 15 barriers of small molecules on Ru, Rh, Ir and NiAl, derived from measurements (three are those of functionals that match molecular beams, one of them RPBE), the mean absolute error was 0.41 eV (46% of the mean size) in rev-vdW-DF2, 0.50 (55%) in r²SCAN+rVV10, 0.35 (39%) in optB88-vdW and 0.16 (18%) in RPBE. On average rev-vdW-DF2 put the 7 from the gas 0.56 eV (77%) too low, the 5 splittings on the surface 0.29 eV (31%) too low and the 3 recombinations 0.28 eV (22%) too high. In rev-vdW-DF2, 29 differences between them of over 0.2 eV (0.87 on average) were 58% off, and 86% had the right sign. So rev-vdW-DF2 missed our pass mark (0.2 eV and 25%, with differences under 50% off and 85% right in sign). RPBE met it. Trends between faces are barely tested. No measured case had a halogen, a precursor or a large ligand, or was on Mo or a silicide.", "A random 162 steps were searched again on PET-MAD alone, about three times as hard and from another seed. In rev-vdW-DF2 its top was over 0.1 eV lower (about 14% of a typical barrier) in 24, and that much higher in 11. Only 10 of the lower ones were converged saddles that lead to the products, and those were at most 0.5 eV lower.", "As a test of the program alone, VASP made r²SCAN+rVV10 single points on the same structures for 1099 steps of smaller fragments without spin. Its barriers differed from our DFT code's by a mean 0.004 eV (0.6% of their mean size), and by at most 0.03."], "outcome": "On the lowest proposed path DFT couldn't converge this step's saddle, so the barrier is only an estimate, which may be too high or too low. The top is no stationary point: DFT relaxed it with its reacting coordinates held where PET-MAD's path was highest, and with springs on any other bond within the adsorbate that was about to part. ", "reaction_energy_eV": {"rev-vdW-DF2": -4.33, "r²SCAN+rVV10": -4.78, "optB88-vdW": -4.34, "RPBE": -3.73, "range": "1.05 eV, 24% of their mean size (0.45 eV without RPBE)", "signs": "agree"}, "in_rev-vdW-DF2": {"apart": {"N2O*": "N to 1 W", "N*": "N to 3 W", "NO*": "N to 3 W; O to 1 W"}, "at_the_top": {"bonds_to_the_slab_Å": {"N1–W(s)": [2.02, 2.04, 2.28], "N2–W(s)": [2.02, 2.46], "O3–W(s)": [2.05]}, "own_bonds_Å": {"N1–N2": 1.69, "N2–O3": 1.33}, "bader_charge_e": -1.8, "bader_charges_e": {"N1": -1.0, "N2": -0.2, "O3": -0.6}, "work_function_eV": {"clean": 5.02, "with_it": 5.25}, "d_band_centre_of_the_bonded_atoms_when_clean_eV": 0.0, "largest_move_of_a_slab_atom_Å": 0.17, "wavenumbers_cm-1": "354i 176 239 264 382 428 490 599 991", "structure_Å": "N1 0.00 0.00 1.25; N2 0.45 -1.54 1.77; O3 1.73 -1.57 2.12; W(s) -0.55 -1.86 0.05; W(s) -1.47 0.79 0.08; W(s) 1.35 0.86 0.00; W(s) 2.28 -1.84 0.16"}}, "notes": ["In rev-vdW-DF2, r²SCAN+rVV10, optB88-vdW, RPBE the top lies below the reactants or the products, so the barrier is at least the rise to the higher of those."], "run_times": ["a search for a fragment's poses with the learned potential PET-MAD (67 atoms): 646 s on 16 vCPUs (Intel Xeon).", "a search for a step's saddles with the learned potential PET-MAD (67 atoms): 372 s on 16 vCPUs (Intel Xeon).", "rev-vdW-DF2 search for a saddle and its ends in our DFT code, with the learned potential PET-MAD choosing the steps (67 atoms): 2,658 s on 16 vCPUs (Intel Xeon).", "rev-vdW-DF2 relaxation of a slab in our DFT code (64 atoms): 78 s on 16 vCPUs (Intel Xeon).", "rev-vdW-DF2 single point on a slab in our DFT code, with a search for lower electronic states, 3 runs (64 to 67 atoms): 35 to 407 s each on 16 vCPUs (AMD EPYC).", "r²SCAN+rVV10 single point on a slab in our DFT code, with a search for lower electronic states, 2 runs (64 to 67 atoms): 142 to 196 s each on 16 vCPUs (Intel Xeon).", "optB88-vdW single point on a slab in our DFT code, with a search for lower electronic states, 2 runs (64 to 67 atoms): 63 to 75 s each on 16 vCPUs (AMD EPYC, Intel Xeon).", "RPBE single point on a slab in our DFT code, with a search for lower electronic states, 2 runs (64 to 67 atoms): 36 to 131 s each on 16 vCPUs (AMD EPYC, Intel Xeon).", "searches for saddles and their ends with a learned potential, and not DFT (67 atoms): 18 s on one shared H100.", "rev-vdW-DF2 force constants of an adsorbate by finite differences in our DFT code (67 atoms): 1,463 s on 16 vCPUs (Intel Xeon)."]}